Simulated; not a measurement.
{"step": "C2H5* → C2H4* + H*", "face": "Al₃Sc(111)", "about": "Part of a network of reactions for the thermal atomic layer deposition of Al3Sc on itself. The slab was cut from the crystal at rev-vdW-DF2's lattice (a = 4.094 Å), and is 7.3 Å thick, with its lowest 50% of atoms held and Al and Sc outermost. In rev-vdW-DF2 it had the lowest surface energy of 9 endings of 5 low-index faces that aren't polar, each in its smallest cell, at chemical potentials midway between those of the film's equilibria with its two neighbouring solids. In rev-vdW-DF2's tests of this slab with Cl, CO and an adatom, a finer k-mesh than the energies' moved an energy of adsorption by up to 0.03 eV (2.3%), a wider cell (where the site was the same) by 0.04 eV (2.8%), and more held layers by 0.11 eV (7.6%), where the percentages are of those energies' mean size.", "method": "Plane-wave PAW DFT in our DFT code. rev-vdW-DF2 made the structures and vibrations, from starts that learned potentials proposed, and r²SCAN+rVV10, optB88-vdW and RPBE are single points on those structures. optB88-vdW is close kin to rev-vdW-DF2, so their agreement shows little, and RPBE has no dispersion, so it binds large fragments too weakly. A star marks what is adsorbed. Each fragment is alone in its cell on a clean face, where a film that grows is crowded and rough. Energies are electronic, with no zero-point energy unless they say so. The slab is Al48Sc16, with its lowest 32 atoms held, in a cell of 1.16 nm² by 25 Å, with a dipole correction. Its k-mesh is 2×2 shifted for structures and 3×3 shifted for energies, which are extrapolated from a Gaussian smearing of 0.2 eV. Each energy had a search for lower electronic states. rev-vdW-DF2's also tested for a magnet, and the other methods have spin only where it found one. Wavenumbers are with the slab held still, so by the reduced mass the stretch of a bond to one of its atoms is too low, by up to about half where that atom is much the lighter. Reactants and products are each at their lowest found, and apart, from runs that aren't among those timed here. Atoms count as bonded within 1.22 times the sum of their covalent radii plus 0.1 Å, and hollows of different stacking aren't told apart.", "search": "The learned potential PET-MAD began 18 scans and 40 guesses with the bonds half made, and refined the lowest, which it also tried at 24 other places. Another learned potential climbed from 32 copies of the lowest tops. DFT tried 3 of the lowest paths, and a lower one may exist. Moves between sites and conformers are taken to be faster than the step. One calculator jumped between all these structures, which is the likely cause of any warning on its trajectory's energy.", "known_errors": ["Against 15 barriers of small molecules on Ru, Rh, Ir and NiAl, derived from measurements (three are those of functionals that match molecular beams, one of them RPBE), the mean absolute error was 0.41 eV (46% of the mean size) in rev-vdW-DF2, 0.50 (55%) in r²SCAN+rVV10, 0.35 (39%) in optB88-vdW and 0.16 (18%) in RPBE. On average rev-vdW-DF2 put the 7 from the gas 0.56 eV (77%) too low, the 5 splittings on the surface 0.29 eV (31%) too low and the 3 recombinations 0.28 eV (22%) too high. In rev-vdW-DF2, 29 differences between them of over 0.2 eV (0.87 on average) were 58% off, and 86% had the right sign. So rev-vdW-DF2 missed our pass mark (0.2 eV and 25%, with differences under 50% off and 85% right in sign). RPBE met it. Trends between faces are barely tested. No measured case had a halogen, a precursor or a large ligand, or was on Mo or a silicide.", "A random 162 steps were searched again on PET-MAD alone, about three times as hard and from another seed. In rev-vdW-DF2 its top was over 0.1 eV lower (about 14% of a typical barrier) in 24, and that much higher in 11. Only 10 of the lower ones were converged saddles that lead to the products, and those were at most 0.5 eV lower.", "As a test of the program alone, VASP made r²SCAN+rVV10 single points on the same structures for 1099 steps of smaller fragments without spin. Its barriers differed from our DFT code's by a mean 0.004 eV (0.6% of their mean size), and by at most 0.03."], "outcome": "The top is a saddle that was converged on DFT's forces, with a negative curvature along its mode. DFT relaxations from its two sides gave the structures before and after it. Those could stop at 0.05 eV/Å, so either may be a shelf and no true minimum.", "top_above_the_reactants_eV": {"rev-vdW-DF2": 0.81, "r²SCAN+rVV10": 0.92, "optB88-vdW": 0.8, "RPBE": 0.78, "range": "0.14 eV, 17% of their mean size (0.12 eV without RPBE)"}, "reaction_energy_eV": {"rev-vdW-DF2": 0.0, "r²SCAN+rVV10": -0.04, "optB88-vdW": -0.01, "RPBE": 0.17, "range": "0.21 eV, of values near zero (0.04 eV without RPBE)", "signs": "differ, but only by RPBE's"}, "rates": {"about": "By transition-state theory, at kT/h over the highest in free energy of the top and the two sides, with no tunnelling, diffusion or count of equivalent paths. Where two fragments meet, a constant is per site, and is to be multiplied by both coverages. The adsorbate's atoms vibrate harmonically on a rigid slab, with imaginary modes and those under 50 cm⁻¹ raised to that, which understates the entropy of what is loosely bound.", "°C": [200, 300, 400], "forward": {"rev-vdW-DF2_zero_point_change_to_the_top_eV": -0.15, "rev-vdW-DF2_prefactor_over_the_top_at_300_°C_per_s": "3.1e+13", "log10_rate_constant_per_s": {"rev-vdW-DF2": [6.4, 7.7, 8.7], "r²SCAN+rVV10": [5.2, 6.7, 7.8], "optB88-vdW": [6.5, 7.8, 8.7], "RPBE": [6.6, 7.9, 8.8], "range": [1.4, 1.2, 1.0], "range_without_RPBE": [1.3, 1.1, 0.9]}}, "backward": {"rev-vdW-DF2_zero_point_change_to_the_top_eV": 0.01, "rev-vdW-DF2_prefactor_over_the_top_at_300_°C_per_s": "1.1e+14", "log10_rate_constant_per_s": {"rev-vdW-DF2": [5.2, 6.8, 8.0], "r²SCAN+rVV10": [3.6, 5.5, 6.9], "optB88-vdW": [5.2, 6.8, 7.9], "RPBE": [7.3, 8.5, 9.4], "range": [3.7, 3.0, 2.5], "range_without_RPBE": [1.6, 1.3, 1.1]}}}, "in_rev-vdW-DF2": {"apart": {"C2H5*": "C to 1 Al and 1 Sc; C to 1 Sc", "C2H4*": "C to 1 Al and 1 Sc (×2); H to 1 Sc", "H*": "H to 2 Al and 1 Sc"}, "along_the_path": {"before": {"eV_against_the_top_on_the_structures_mesh": -0.8, "parting_C4–H7_Å": 1.12, "bonded": "C to 1 Al and 1 Sc; C to 1 Sc; H to 1 Sc"}, "top": {"eV_against_the_top_on_the_structures_mesh": 0.0, "parting_C4–H7_Å": 1.54, "bonded": "C to 1 Sc (×2); H to 1 Al and 1 Sc"}, "after": {"eV_against_the_top_on_the_structures_mesh": -0.37, "parting_C4–H7_Å": 2.55, "bonded": "C to 1 Sc; H to 2 Al and 1 Sc"}}, "at_the_top": {"bonds_to_the_slab_Å": {"C1–Sc(s)": [2.53], "C4–Sc(s)": [2.63], "H7–Al(s)": [1.95], "H7–Sc(s)": [1.98]}, "own_bonds_Å": {"C1–H2": 1.09, "C1–H3": 1.09, "C1–C4": 1.4, "C4–H5": 1.09, "C4–H6": 1.09}, "bader_charge_e": -0.69, "bader_charges_e": {"C1": -0.24, "H2": 0.02, "H3": 0.03, "C4": -0.1, "H5": 0.04, "H6": 0.04, "H7": -0.47}, "work_function_eV": {"clean": 4.43, "with_it": 4.17}, "d_band_centre_of_the_bonded_atoms_when_clean_eV": 1.95, "largest_move_of_a_slab_atom_Å": 0.2, "wavenumbers_cm-1": "830i 63 90 101 259 336 397 637 775 805 1012 1090 1215 1221 1368 1396 1469 3002 3045 3081 3134", "structure_Å": "C1 0.00 0.00 2.41; H2 1.08 0.03 2.56; H3 -0.53 0.94 2.56; C4 -0.69 -1.22 2.54; H5 -1.73 -1.18 2.87; H6 -0.14 -2.10 2.87; H7 -1.09 -1.97 1.25; Sc(s) -0.54 -0.54 0.00; Al(s) -2.04 -3.02 -0.07"}}, "run_times": ["a search for a fragment's poses with the learned potential PET-MAD (71 atoms): 162 s on 16 vCPUs (AMD EPYC).", "a search for a step's saddles with the learned potential PET-MAD (71 atoms): 972 s on 16 vCPUs (AMD EPYC).", "rev-vdW-DF2 search for a saddle and its ends in our DFT code, with the learned potential PET-MAD choosing the steps (71 atoms): 659 s on 16 vCPUs (AMD EPYC).", "rev-vdW-DF2 relaxation of a slab in our DFT code (64 atoms): 17 s on 16 vCPUs (AMD EPYC).", "rev-vdW-DF2 single point on a slab in our DFT code, with a search for lower electronic states, 3 runs (64 to 71 atoms): 14 to 234 s each on 16 vCPUs (AMD EPYC).", "r²SCAN+rVV10 single point on a slab in our DFT code, with a search for lower electronic states, 2 runs (64 to 71 atoms): 59 to 108 s each on 16 vCPUs (AMD EPYC).", "optB88-vdW single point on a slab in our DFT code, with a search for lower electronic states, 2 runs (64 to 71 atoms): 23 to 43 s each on 16 vCPUs (AMD EPYC).", "RPBE single point on a slab in our DFT code, with a search for lower electronic states, 2 runs (64 to 71 atoms): 12 to 34 s each on 16 vCPUs (AMD EPYC).", "searches for saddles and their ends with a learned potential, and not DFT (71 atoms): 17 s on one shared H100.", "rev-vdW-DF2 force constants of an adsorbate by finite differences in our DFT code, 2 runs (71 atoms): 247 to 310 s each on 16 vCPUs (AMD EPYC)."]}